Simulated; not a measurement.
{"formula": "SrSF", "space_group": "Cmce", "property": "electric field gradients and quadrupole couplings", "method": {"name": "r²SCAN", "program": "dft", "known_error": "In our tests on 74 crystals, 83 quadrupole couplings of various elements lay typically 10% from the measured ones, and within 25% four times in five, though small ones can be far off."}, "notes": ["The gradients are for atoms at rest. Vzz is the tensor's principal value of largest size. A coupling is the size of eQVzz/h, for the isotope's tabulated quadrupole moment Q (Stone, IAEA, INDC(NDS)-0833, 2021).", "The remaining notes are on the crystal's structure and ground state.", "The gap in r²SCAN is typically 20 to 30% too narrow, by our tests."], "structure": {"cell": {"a": 13.201, "b": 6.047, "c": 6.042}, "sites": [["Sr", "8d", 0.1489, 0, 0], ["S", "8f", 0, 0.1234, 0.3766], ["F", "8e", 0.25, 0.2573, 0.25]], "relaxed_in": "r²SCAN", "starting_structure": "a calculated one from the Alexandria database"}, "values": {"sites": {"Sr": {"Vzz_1e21_V_per_m2": -1.4, "asymmetry": 0.57, "isotope": "87Sr", "quadrupole_coupling_size_MHz": 10.3, "highest_NQR_line_MHz": 1.68}, "S": {"Vzz_1e21_V_per_m2": 26.7, "asymmetry": 0.0, "Vzz_axis": "towards a neighbouring S", "isotope": "33S", "quadrupole_coupling_size_MHz": 44.7, "highest_NQR_line_MHz": 22.4}, "F": {"Vzz_1e21_V_per_m2": -0.67, "asymmetry": 0.46}}}, "ground_state": {"method": "r²SCAN", "program": "dft", "energy_above_hull_meV_per_atom": 13, "magnetic_order": "none"}, "notes_on_the_results": {"notes": ["Among the atoms of S, Vzz lies along 2 different directions.", "By Löwdin's projections, S's p orbital along the axis of Vzz holds 1.05 electrons, and the two across it 1.73 each on average. These counts move charge from anions to cations, so they compare only between sites with like neighbours, and to about 0.03 electron. In our tests such counts followed large changes of a gradient, but not always those of about 10%."]}, "run_times": {"this_property": ["r²SCAN single point with electric field gradients (12 atoms, 144 k-points): 10 s on 4 vCPUs (AMD EPYC).", "r²SCAN single point (12 atoms, 144 k-points): 16 s on 4 vCPUs (AMD EPYC).", "Together these used 1.7 vCPU-minutes."]}}